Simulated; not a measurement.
{"material": "amorphous Ge₃₅Sb₃₁Se₂₅S₉", "family": "infrared chalcogenide glasses", "design": {"base": "Ge", "second": "Se", "second_percent": 25, "third": "Sb", "third_percent": 31, "fourth": "S", "fourth_percent": 9}, "nominal_atomic_percent": {"Ge": 35.0, "S": 9.0, "Sb": 31.0, "Se": 25.0}, "method": "One cell of this glass, which learned potentials quenched from the melt and DFT then relaxed. One cell's values scatter about the glass's. The melts were cooled under a load, which was chosen to bring six trial glasses near their measured densities. So fast a quench leaves more disorder than a real glass has, and the composition may really crystallise or unmix. VASP then calculated the cells in r²SCAN+rVV10 at one k-point, without spin. A cell counts as relaxed if no force is over 0.15 eV/Å. A learned potential proposes how the ions follow a strain or a field, and directions in which it slides are pinned. That can leave one cell's modulus a fifth too high. The moduli are Voigt's averages, an upper bound. Neighbours are counted within 0.4 Å of the sum of their covalent radii but not across four-membered rings, and their means are over the atoms. The mean bond length averages each kind of bond's median. The formation energy is from the elements' crystals and molecules, whose runs had their own cutoff and k-meshes, with no correction. The electrons' responses are plain r²SCAN's. The spectrum is of independent electrons on a finer mesh, with the empty bands raised by HSE06's shift. Tauc's line is fitted where α is 100,000 to 400,000 per cm. The index is at 1550 nm, from that spectrum alone. The index leaves out the defects' absorption, below the Tauc gap or under 0.25 eV in r²SCAN. A nearly gapless cell's index can be a fifth from the others'.", "check_against_measurements": {"summary": "Against measurements on chalcogenide films and glasses, this method's mean error, and its root-mean-square error in a change, were: density 3% low and 4% (32 cases, and 1 with no value); Young's modulus 14% low and 20% (32 cases); index 7% high and 11% (18 cases); dielectric constant κ 4% high and 24% (8 cases, and 2 with no value); Tauc gap 22% low and 29% (27 cases). Over amorphous materials of all sorts, they were 1% high and 2% for 50 bond lengths, and 1% high and 13% for 53 coordination numbers. Between like materials the Tauc gap did no better than predicting no change. There were too few cases to judge dielectric constant κ. No formation energy or thermal conductivity was compared.", "properties": {"density": {"bar": "met", "least_change_taken_as_resolved": "10%"}, "Young's modulus": {"bar": "missed, with an error in a change of 20%, against a bar of 13% and 44% for predicting no change", "least_change_taken_as_resolved": "22%"}, "refractive index": {"bar": "missed, with an error in a change of 11%, against a bar of 3.5% and 22% for predicting no change", "least_change_taken_as_resolved": "13%"}, "mean bond length": {"bar": "missed, with an error in a change of 2.7% among films, against a bar of 2% and 22% for predicting no change", "least_change_taken_as_resolved": "4%"}, "mean coordination number": {"bar": "missed, with an error in a change of 13% (15% among films), against a bar of 10% and 69% for predicting no change", "least_change_taken_as_resolved": "17%"}}, "failed": {"Tauc gap, between like materials": "an error in a change of 29%, against a bar of 9% and 24% for predicting no change"}}, "atoms_in_the_cell": {"Ge": 36, "S": 9, "Sb": 32, "Se": 26}, "density_g_per_cm3": 5.1, "youngs_modulus_gpa": 33.446, "mean_coordination": 3.087, "mean_bond_length_angstrom": 2.575, "formation_energy_ev_per_atom": -0.031, "bulk_modulus_gpa": 25.818, "shear_modulus_gpa": 13.023, "failures": [], "structure_from_the_learned_potential": {"cubic_cell_side_angstrom": 14.21, "positions_angstrom": {"Ge": [[6.338, 2.991, 12.091], [7.618, 8.055, 6.61], [14.194, 2.477, 11.729], [13.723, 1.209, 13.9], [0.491, 5.733, 10.785], [11.955, 7.926, 7.042], [3.868, 11.471, 12.188], [0.176, 10.204, 2.621], [5.122, 11.944, 10.085], [2.32, 4.024, 5.139], [1.108, 4.148, 8.908], [8.845, 11.879, 11.544], [12.492, 12.927, 11.578], [9.049, 0.348, 1.174], [1.715, 7.021, 2.679], [6.448, 8.777, 11.734], [10.627, 12.08, 7.601], [13.79, 6.839, 3.916], [11.321, 5.583, 7.467], [2.787, 1.61, 5.138], [0.172, 9.113, 11.507], [8.821, 14.151, 10.5], [12.064, 1.441, 3.348], [7.339, 6.95, 8.821], [11.695, 6.886, 2.504], [14.106, 8.211, 5.907], [6.636, 0.561, 11.522], [3.588, 12.329, 4.2], [7.233, 6.073, 5.221], [0.474, 13.954, 2.769], [7.54, 6.664, 2.858], [6.255, 13.46, 13.572], [10.961, 0.67, 11.426], [6.785, 4.492, 8.586], [13.663, 8.676, 14.009], [10.124, 1.686, 13.555]], "S": [[12.559, 13.388, 2.933], [1.005, 1.449, 1.362], [0.24, 4.49, 12.636], [9.11, 7.411, 10.138], [12.655, 10.25, 1.048], [2.606, 10.276, 5.228], [6.659, 6.564, 12.685], [5.1, 14.197, 9.979], [8.623, 3.174, 8.861]], "Sb": [[11.181, 10.625, 11.779], [7.484, 10.771, 9.5], [11.526, 1.451, 6.257], [4.357, 6.026, 13.876], [6.427, 0.611, 4.31], [0.609, 12.847, 10.211], [8.911, 6.108, 13.731], [8.62, 2.244, 6.515], [11.529, 9.936, 8.957], [0.146, 10.424, 8.698], [13.226, 3.736, 7.094], [3.93, 9.115, 7.263], [4.116, 4.576, 3.29], [8.9, 3.679, 12.176], [9.971, 8.755, 5.473], [5.272, 13.268, 6.427], [1.458, 7.558, 7.934], [8.155, 4.392, 1.698], [10.638, 5.378, 10.066], [9.522, 8.503, 2.615], [7.352, 12.043, 3.74], [7.554, 11.154, 13.789], [9.639, 4.846, 5.532], [3.111, 5.114, 7.434], [14.005, 4.196, 4.356], [9.414, 11.978, 1.573], [0.185, 10.846, 5.682], [3.977, 7.325, 4.083], [5.481, 7.902, 1.706], [5.891, 3.907, 6.116], [10.785, 4.409, 2.926], [8.228, 13.237, 8.026]], "Se": [[9.607, 1.196, 3.352], [1.702, 2.154, 10.098], [5.259, 7.739, 9.683], [4.047, 0.949, 3.203], [1.663, 8.785, 1.048], [3.82, 1.053, 7.185], [3.363, 11.324, 8.557], [1.447, 11.31, 12.209], [2.205, 5.004, 1.442], [6.357, 9.917, 5.952], [12.403, 13.69, 7.743], [1.749, 12.108, 2.064], [13.016, 13.179, 13.901], [4.378, 9.327, 13.008], [12.53, 6.606, 0.284], [5.029, 3.504, 14.048], [1.973, 7.451, 11.507], [3.908, 13.271, 13.717], [0.829, 0.269, 5.069], [6.741, 0.914, 0.98], [5.148, 3.93, 10.224], [5.166, 11.355, 2.587], [11.985, 2.714, 0.413], [12.714, 7.056, 10.355], [12.168, 2.473, 10.37], [10.678, 11.266, 5.318]]}}, "structure_relaxed_by_dft": {"cubic_cell_side_angstrom": 14.232, "positions_angstrom": {"Ge": [[6.282, 3.026, 12.013], [7.76, 8.192, 6.611], [0.107, 2.445, 11.75], [13.769, 1.266, 13.948], [0.502, 5.737, 10.864], [12.038, 7.746, 7.261], [3.84, 11.44, 12.13], [0.196, 10.214, 2.744], [5.037, 11.986, 10.007], [2.384, 4.146, 5.147], [1.202, 4.333, 8.888], [8.762, 11.828, 11.543], [12.361, 12.923, 11.724], [9.056, 0.417, 1.16], [1.79, 7.101, 2.65], [6.582, 8.696, 11.739], [10.745, 11.966, 7.811], [13.914, 6.845, 3.939], [11.5, 5.335, 7.326], [2.776, 1.713, 5.15], [0.093, 9.2, 11.629], [8.788, 14.106, 10.548], [11.911, 1.362, 3.896], [7.36, 6.932, 8.757], [11.781, 6.894, 2.564], [14.092, 8.164, 5.97], [6.581, 0.59, 11.475], [3.594, 12.428, 4.187], [7.486, 6.143, 5.254], [0.381, 14.05, 2.906], [7.684, 6.765, 2.895], [6.21, 13.546, 13.55], [10.907, 0.666, 11.468], [6.753, 4.492, 8.492], [13.689, 8.832, 14.151], [10.111, 1.735, 13.569]], "S": [[12.513, 13.429, 3.167], [0.916, 1.521, 1.489], [0.303, 4.456, 12.692], [9.167, 7.15, 10.078], [12.649, 10.34, 1.253], [2.514, 10.32, 5.253], [6.682, 6.45, 12.629], [4.995, 0.017, 9.972], [8.522, 3.086, 8.716]], "Sb": [[11.103, 10.624, 12.012], [7.442, 10.836, 9.371], [11.29, 1.322, 6.696], [4.35, 6.045, 13.851], [6.312, 0.637, 4.141], [0.274, 12.893, 10.076], [8.953, 6.071, 13.655], [8.366, 2.175, 6.35], [11.238, 9.767, 9.203], [14.116, 10.314, 8.805], [13.434, 3.468, 7.09], [3.83, 9.29, 7.185], [4.16, 4.607, 3.225], [8.893, 3.645, 12.112], [10.179, 8.629, 5.573], [5.32, 13.4, 6.374], [1.542, 7.622, 7.959], [8.212, 4.481, 1.7], [10.7, 5.11, 9.918], [9.67, 8.604, 2.711], [7.426, 12.138, 3.72], [7.481, 11.223, 13.822], [9.726, 4.646, 5.465], [3.303, 5.301, 7.387], [14.099, 4.188, 4.339], [9.44, 12.049, 1.455], [0.067, 10.827, 5.792], [4.087, 7.377, 4.018], [5.589, 7.908, 1.658], [5.935, 4.059, 5.976], [10.888, 4.329, 2.81], [8.416, 13.27, 8.033]], "Se": [[9.486, 1.08, 3.437], [1.781, 2.261, 10.057], [5.346, 7.795, 9.738], [3.883, 0.949, 3.141], [1.77, 8.879, 1.049], [3.886, 1.166, 7.17], [3.244, 11.519, 8.465], [1.409, 11.371, 12.17], [2.259, 5.071, 1.382], [6.552, 9.852, 5.453], [12.639, 13.453, 7.689], [1.732, 12.22, 2.224], [13.103, 13.256, 13.993], [4.468, 9.332, 12.988], [12.61, 6.698, 0.319], [4.741, 3.43, 13.806], [1.876, 7.518, 11.677], [3.857, 13.245, 13.692], [0.786, 0.386, 5.19], [6.755, 1.042, 0.867], [5.101, 3.964, 10.126], [5.179, 11.354, 2.646], [12.01, 2.845, 0.247], [12.649, 6.895, 10.474], [12.322, 2.268, 10.331], [10.662, 11.169, 5.486]]}}, "run_times": ["melt and quench on a learned NEP in LAMMPS, and an anneal on PET-MAD-S 1.6, 6 runs (97 to 103 atoms): 1,100 to 1,210 s each on 4 vCPUs (AMD EPYC).", "r²SCAN+rVV10 relaxation in VASP, 6 runs (97 to 103 atoms): 847 to 1,423 s each on 16 vCPUs (AMD EPYC, Intel Xeon).", "r²SCAN response to a field in VASP, 3 runs (97 to 103 atoms): 1,468 to 2,233 s each on 16 vCPUs (Intel Xeon).", "r²SCAN+rVV10 force constants in VASP, 3 runs (97 to 103 atoms): 331 to 763 s each on 16 vCPUs (AMD EPYC, Intel Xeon).", "r²SCAN+rVV10 elastic constants in VASP, 6 runs (97 to 103 atoms): 843 to 1,331 s each on 16 vCPUs (AMD EPYC, Intel Xeon).", "HSE06 levels in VASP, 4 runs (97 to 103 atoms): 147 to 238 s each on 16 vCPUs (AMD EPYC, Intel Xeon).", "r²SCAN optical spectrum in VASP, 4 runs (97 to 103 atoms): 411 to 827 s each on 16 vCPUs (AMD EPYC, Intel Xeon).", "r²SCAN response to a field in VASP, with no result: 67 s on 16 vCPUs (AMD EPYC)."]}